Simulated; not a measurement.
{"formula": "WO3", "space_group": "P2_1/c", "property": "Bader charges", "method": {"name": "r²SCAN, with Bader's analysis of the density", "program": "our DFT code", "known_error": "In our tests on over 100 crystals, our DFT code's and VASP's mean charges of an element differed by 0.01 e in the median, and by about 0.3 e at most, in perchlorates, where our DFT code's match a calculation with all the electrons."}, "notes": ["Sites are numbered by element in the order of the structure's list, and are given only where an element's atoms differ by 0.05 e or more.", "A Bader charge is not an oxidation state: in a salt it's usually smaller, and in an alloy it also counts how the atoms share the space.", "Our own script averages the atoms' charges, and gives any maximum of the density on a bond between two like atoms of a non-metal or metalloid to those atoms.", "The values leave out spin–orbit coupling.", "The remaining notes are on the crystal's structure and ground state.", "The gap in r²SCAN is typically 20 to 30% too narrow, by our tests."], "caution": "The crystal's structure or ground state is in some doubt; see the notes after the results.", "structure": {"cell": {"a": 3.879, "b": 7.634, "c": 7.402, "beta": 89.95}, "sites": [["W", "4e", 0.0525, 0.2189, 0.2511], ["O", "4e", -0.0016, 0.2849, 1.0018], ["O", "4e", 0.0054, 0.5094, 0.7144], ["O", "4e", 0.4937, 0.7378, 0.2504]], "relaxed_in": "r²SCAN", "starting_structure": "a calculated one from the Materials Project"}, "values": {"mean_charges_e": {"W": 3.19, "O": -1.06}, "charges_of_unlike_sites_e": {"O1": -1.1, "O2": -1.05, "O3": -1.04}, "mean_basin_volumes_Å3": {"W": 8.9, "O": 14.8}}, "ground_state": {"method": "r²SCAN", "program": "our DFT code", "energy_above_hull_meV_per_atom": 5, "magnetic_order": "none"}, "notes_on_the_results": {"notes": ["The basins leave out 3% of the cell, where the density is under 0.001 electrons per bohr³.", "The remaining notes are on the crystal's structure and ground state.", "The crystal lies 5 meV per atom above another structure of this formula, a measured one (COD 2106293) in space group P-1."]}, "run_times": {"this_property": ["Our DFT code, r²SCAN single point with Bader charges (16 atoms, 192 k-points): 12 s on 16 vCPUs (AMD EPYC)."]}}